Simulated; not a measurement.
{"formula": "CaLaNi10", "space_group": "Pmmm", "property": "magnetic ground state among collinear orders", "method": {"name": "r²SCAN", "program": "dft", "known_error": "On metals of V to Ni other than oxides and halides in our tests, it told rightly whether a magnet has a net moment or is an antiferromagnet in 82 of 96, made strong magnets' net moments 14% too large on average, and gave moments to 13 of 22 that have no magnetic order. Its competing phases and elements may have used any of our builds. Put on one zero, their energies agreed within 0.13 meV per atom in nine of ten, but about one magnetic run in fifty ended in another state."}, "notes": ["The moments are spins alone, and a site's is that within a sphere whose radius is about 0.4 of its atom's shortest bond.", "A label such as Ni1 counts that element's sites, in the structure's order.", "Moments that are too large can reverse the polarisation's sign, as they do in iron.", "In our tests r²SCAN made most magnetic metals' net moments too large, a few by over half. A weak moment can be several times too large, and even a large one may not be real."], "caution": "Some of these results are doubtful; see the notes after them.", "values": {"magnetic_order": "ferromagnetic", "kind_of_order_is_decided_in_this_method": true, "net_moment_μB_per_formula_unit": 4.24, "magnetisation_T": 0.3, "site_moments_μB": {"Ca": -0.05, "La": -0.09, "Ni1": 0.52, "Ni2": 0.58, "Ni3": 0.43, "Ni4": 0.5, "Ni5": 0.55}, "spin_polarisation_at_fermi_level_percent": -60, "list_of_orders": [{"order": "parallel spins", "energy_meV_per_magnetic_atom": 0}, {"order": "no moments", "energy_meV_per_magnetic_atom": 36}]}, "structure": {"cell": {"a": 3.918, "b": 4.92, "c": 8.522}, "sites": [["Ca", "1a", 0, 0, 0], ["La", "1g", 0, 0.5, 0.5], ["Ni", "1d", 0.5, 0, 0.5], ["Ni", "1f", 0.5, 0.5, 0], ["Ni", "2q", 0, 0, 0.3302], ["Ni", "2r", 0, 0.5, 0.1637], ["Ni", "4v", 0.5, 0.2486, 0.2468]], "relaxed_in": "r²SCAN", "starting_structure": "a calculated one from the Alexandria database"}, "ground_state": {"method": "r²SCAN", "program": "dft", "energy_above_hull_meV_per_atom": 1}, "notes_on_the_results": {"notes": ["By their coarse meshes of k-points, the list's energies can be several meV off.", "The polarisation is averaged over about 0.1 eV, and is negative since it favours the minority spin.", "This is the lowest state found from 13 collinear starts. The list's distances and energies, per Ni, are from rougher runs with fewer k-points, on the structure relaxed from parallel spins. With the two compared states relaxed and with the full k-points, the best other state lies 35 meV per Ni higher."]}}